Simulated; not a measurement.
{"formula": "LaNb6Sn6", "space_group": "P6/mmm", "property": "relaxed structure and formation energy", "method": {"name": "r²SCAN", "program": "dft", "known_error": "On alloys and other crystals with few anions or none in our tests, it missed measured formation enthalpies by 0.05 eV per atom and volumes by 1.5% on average. Its competing phases and elements may have used any of our builds. Put on one zero, their energies agreed within 0.13 meV per atom in nine of ten, but about one magnetic run in fifty ended in another state."}, "notes": ["A learned potential took the relaxation's first steps, and DFT finished it. No distortion of lower symmetry was looked for, except any that an order of spins or orbitals brings, so the crystal may be unstable against one.", "The values with spin–orbit coupling rest on a further run, with no atom moved. All the others leave it out.", "The hull is built from a list of measured and predicted phases of these elements, in the same method. Most of those were relaxed by a learned potential and then loosely by DFT, which in a few left the potential's cell as it was.", "In our tests the cohesive energies of 22 transition metals missed by 0.4 eV per atom on average, and a compound carries its elements' errors in proportion.", "The states at the Fermi level are averaged over about 0.1 eV.", "A label such as Sn1 counts that element's sites, in the structure's order.", "r²SCAN puts grey tin, the reference for Sn, about 0.1 eV per atom too far below white tin, the metal (against the real difference in Mehl et al., arXiv:2010.07168). So a metal's formation energy can be about 0.1 eV too high for each Sn atom, as our fit to measured intermetallics also finds, with a wide scatter. That changes its energy above the hull only where elemental Sn is a competing phase."], "structure": {"cell": {"a": 5.822, "c": 9.64}, "sites": [["La", "1a", 0, 0, 0], ["Nb", "6i", 0.5, 0, 0.251], ["Sn", "2c", "1/3", "2/3", 0], ["Sn", "2d", "1/3", "2/3", 0.5], ["Sn", "2e", 0, 0, 0.3338]], "relaxed_in": "r²SCAN", "before_relaxation": {"source": "a guess, made by putting other elements into another crystal's structure, and relaxing or resizing it with learned potentials", "space_group": "P6/mmm", "cell": {"a": 5.823, "c": 9.637}, "sites": [["La", "1a", 0, 0, 0], ["Nb", "6i", 0.5, 0, 0.2503], ["Sn", "2c", "1/3", "2/3", 0], ["Sn", "2d", "1/3", "2/3", 0.5], ["Sn", "2e", 0, 0, 0.3325]]}}, "values": {"formation_energy_eV_per_atom": -0.357, "energy_above_hull_meV_per_atom": 0, "cohesive_energy_eV_per_atom": 5.13, "band_gap_eV": 0.0, "states_at_fermi_level_per_eV_per_atom": 0.25, "unenhanced_sommerfeld_coefficient_mJ_per_K2_per_mol_of_atoms": 0.6, "density_g_per_cm3": 8.27, "volume_Å3_per_atom": 21.77, "magnetic_order": "none", "formation_energy_with_spin_orbit_eV_per_atom": -0.358, "band_gap_with_spin_orbit_eV": 0.0, "states_at_fermi_level_with_spin_orbit_per_eV_per_atom": 0.26, "dimensions_of_bonding": 3, "is_polar": false, "nearest_neighbours_Å": {"Nb–Nb": 2.91, "Nb–Sn": 2.93, "La–Sn": 3.22}, "neighbours": {"La": "8 Sn (2 at 3.22 and 6 at 3.36 Å) and 12 Nb at 3.79 Å", "Nb": "4 Nb at 2.91 Å, 6 Sn (2 at 2.93, 2 at 2.95 and 2 at 3.02 Å) and 2 La at 3.79 Å [distorted icosahedron]", "Sn1": "6 Nb at 2.95 Å, 3 Sn at 3.36 Å and 3 La at 3.36 Å", "Sn2": "6 Nb at 2.93 Å and 3 Sn at 3.36 Å", "Sn3": "6 Nb at 3.02 Å, 1 Sn at 3.20 Å and 1 La at 3.22 Å"}, "lowest_mixture_of_other_formulas": [{"formula": "LaNb6Sn5", "space_group": "R-3m", "share_of_atoms": 0.923, "formation_energy_eV_per_atom": -0.362, "structure_is_by_analogy": true}, {"formula": "Sn", "share_of_atoms": 0.077}], "energy_above_that_mixture_meV_per_atom": -23}, "notes_on_the_results": {"notes": ["The formation energy is relative to double hcp La, bcc Nb and grey Sn.", "Another structure of this formula, one from Alexandria in space group Immm, lies 2 meV per atom above the crystal, which counts as a tie, and has nearly the same volume.", "The relaxed crystal is itself among the listed phases, one built by analogy with a form of TbNb₆Sn₆.", "No lower state came from starting with parallel spins."]}, "run_times": {"relaxation_and_ground_state": ["The learned potential PET-MAD, first guess at the structure, which DFT may not use (13 atoms): 14 s on 4 vCPUs (Intel Xeon).", "r²SCAN single point, 5 runs (13 atoms): from 10 s (144 k-points, light settings) to 23 s (405 k-points) on 4 vCPUs, summing to 86 s.", "r²SCAN relaxation (13 atoms, 196 k-points, 4 steps): 13 s on 16 vCPUs (AMD EPYC).", "r²SCAN single point with band energies (13 atoms, 196 k-points, bands at 88 k-points): 13 s on 16 vCPUs (AMD EPYC).", "r²SCAN single point with density of states (13 atoms, 75 k-points, 600-point k-mesh for the density of states): 18 s on 4 vCPUs (AMD EPYC).", "r²SCAN+SOC single point with density of states (13 atoms, 75 k-points, 600-point k-mesh for the density of states): 23 s on 16 vCPUs (AMD EPYC).", "Together these used 21 vCPU-minutes."]}}